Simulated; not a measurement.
{"formula": "Zn3In2S6", "space_group": "P3m1", "property": "the gap's shift by zero-point motion and by warming, and its slope", "method": {"name": "the gap with temperature, starting from the crystal as relaxed in r²SCAN+rVV10", "program": "VASP 6.6.1; our DFT code; the learned potential PET-OMAD; the learned potential PET-MAD", "settings": {"functional": "r2SCAN"}, "run_in": "r²SCAN", "in_general": "Second-order perturbation theory (Allen, Heine and Cardona, non-adiabatic) shifts the ground state's band edges by PBEsol's or r²SCAN's harmonic phonons, corrected for long polar waves. Thermal expansion comes from a learned potential, which relaxes the crystal itself, and its effect from the ground state's method. Anharmonicity, spin–orbit coupling and excitons are omitted. PBE's zero-point shifts mostly lie within 25% of measured ones (Miglio and others, 2020), and slopes are usually too gentle. A run that names no functional takes r²SCAN where the tool allows that for the crystal, and otherwise PBEsol. In our tests on 15 crystals, r²SCAN's zero-point shifts were 40% over measured ones at the median. PBEsol's shifts are ABINIT's or Quantum ESPRESSO 7.5's, with our own pseudopotentials. r²SCAN's are VASP's, from displaced supercells. Our scripts join the sums and work out α, the expansion, supercells' force constants and, outside ABINIT, the longest waves."}, "structure": {"cell": {"a": 3.859, "c": 18.157}, "sites": [["Zn", "1a", 0, 0, 0], ["Zn", "1a", 0, 0, 0.4221], ["Zn", "1b", "1/3", "2/3", 0.5892], ["In", "1b", "1/3", "2/3", 0.1845], ["In", "1c", "2/3", "1/3", 0.7957], ["S", "1a", 0, 0, 0.2401], ["S", "1a", 0, 0, 0.556], ["S", "1a", 0, 0, 0.8764], ["S", "1b", "1/3", "2/3", 0.0461], ["S", "1b", "1/3", "2/3", 0.3847], ["S", "1b", "1/3", "2/3", 0.7232]], "relaxed_in": "r²SCAN+rVV10", "starting_structure": "a calculated one from the Materials Project"}, "values": {"zero-point_shift_of_the_gap_with_r²SCAN's_phonons_in_meV": null, "shift_of_the_gap_at_300_K_from_the_static_crystal's_with_r²SCAN's_phonons_in_meV": null, "change_of_the_gap_with_temperature_near_300_K_with_r²SCAN's_phonons_in_meV/K": null, "change_of_the_gap_with_temperature_near_300_K_at_a_fixed_lattice_with_r²SCAN's_phonons_in_meV/K": null, "zero-point_shift_of_the_gap_at_a_fixed_lattice_with_r²SCAN's_phonons_in_meV": null, "shift_of_the_gap_at_300_K_at_a_fixed_lattice_with_r²SCAN's_phonons_in_meV": null, "band_gap_at_300_K_with_r²SCAN's_phonons_in_eV": null, "Fröhlich_coupling_α_of_the_more_strongly_coupled_carrier_with_r²SCAN's_phonons": null}, "notes_on_the_results": {"notes": ["The gap with temperature, by the non-adiabatic theory of Allen, Heine and Cardona in VASP, with r²SCAN's electrons and harmonic phonons in the ground state's own cell: no result. In r²SCAN it has an imaginary phonon, of 2i meV, away from Γ, so there are no harmonic vibrations to average over. So soft a mode depends on the functional and the meshes, and needn't mean that the crystal distorts. That phonon's wave vector is (0.333, 0.333, 0), in the reciprocal axes of the printed cell."]}, "run_times": {"this_calculation": ["Our DFT code, r²SCAN single point (11 atoms, 200 k-points): 17 s on 4 vCPUs (Intel Xeon).", "Our DFT code, r²SCAN DFPT permittivity and Born charges with their ground state (11 atoms, 200 k-points, 200-point k-mesh for the density and further k-points of its own for the field's response): 32 s on 16 vCPUs (AMD EPYC).", "The learned potential PET-OMAD, relaxation, and quasi-harmonic phonons in supercells (11-atom unit cell): 49 s on 4 vCPUs (AMD EPYC).", "The learned potential PET-MAD, relaxation, and quasi-harmonic phonons in supercells (11-atom unit cell): 68 s on 4 vCPUs (AMD EPYC)."]}}